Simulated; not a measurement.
{"material": "amorphous Si₅₂Na₃₁Ti₁₇ oxide", "family": "silicate glasses and oxynitrides", "design": {"base": "Si", "second": "Ti", "second_percent": 17, "third": "Na", "third_percent": 31, "fourth": null, "fourth_percent": 0, "nitrogen": 0}, "nominal_atomic_percent": {"Na": 12.23, "O": 60.55, "Si": 20.51, "Ti": 6.71}, "method": "One cell of this glass, which learned potentials quenched from the melt and DFT then relaxed. One cell's values scatter about the glass's. Springs kept the hot anions from pairing. So fast a quench leaves more disorder than a real glass has, and the composition may really crystallise or unmix. VASP then calculated the cells in r²SCAN+rVV10 at one k-point, without spin. A cell counts as relaxed if no force is over 0.15 eV/Å. A learned potential proposes how the ions follow a strain or a field, and directions in which it slides are pinned. That can leave one cell's modulus a fifth too high. The moduli are Voigt's averages, an upper bound. Neighbours are counted within 1.32 times the cation's usual distance to its three nearest anions, and their means are over the cations. The mean bond length averages each kind of bond's median. The formation energy is from the elements' crystals and molecules, whose runs had their own cutoff and k-meshes, with no correction. The electrons' responses are plain r²SCAN's. The spectrum is of independent electrons on a finer mesh, with the empty bands raised by HSE06's shift. Tauc's line is fitted where α is 30,000 to 200,000 per cm, and no gap is given where it ends well below the cells' lowest transitions. The index is at 633 nm, from ε∞ in a finite field, with that spectrum's dispersion.", "check_against_measurements": {"summary": "Against measurements on dense films and bulk glasses of oxides and oxynitrides, this method's mean error, and its root-mean-square error in a change, were: density 1% low and 5% (45 cases); Young's modulus 18% low and 21% (29 cases); index 1% high and 3% (34 cases); dielectric constant κ 3% low and 37% (76 cases); Tauc gap 13% low and 23% (31 cases, and 1 with no value). Over amorphous materials of all sorts, they were 1% high and 2% for 50 bond lengths, and 1% high and 13% for 53 coordination numbers. No formation energy or thermal conductivity was compared.", "properties": {"density": {"bar": "met", "least_change_taken_as_resolved": "12%"}, "Young's modulus": {"bar": "missed, with an error in a change of 21% (23% among films), against a bar of 11% and 64% for predicting no change", "least_change_taken_as_resolved": "26%"}, "refractive index": {"bar": "missed, with an error in a change of 4.1% among films, against a bar of 3.5% and 19% for predicting no change", "least_change_taken_as_resolved": "7%"}, "dielectric constant κ": {"bar": "missed, with an error in a change of 37% (45% among films), against a bar of 15% and 90% for predicting no change", "least_change_taken_as_resolved": "57%"}, "Tauc gap": {"bar": "missed, with an error in a change of 23%, against a bar of 9% and 39% for predicting no change", "least_change_taken_as_resolved": "26%"}, "mean bond length": {"bar": "missed, with an error in a change of 2.7% among films, against a bar of 2% and 22% for predicting no change", "least_change_taken_as_resolved": "4%"}, "mean coordination number": {"bar": "missed, with an error in a change of 13% (15% among films), against a bar of 10% and 69% for predicting no change", "least_change_taken_as_resolved": "17%"}}}, "atoms_in_the_cell": {"Na": 12, "O": 60, "Si": 20, "Ti": 7}, "density_g_per_cm3": 2.609, "youngs_modulus_gpa": 48.598, "mean_coordination": 4.744, "mean_bond_length_angstrom": 1.994, "formation_energy_ev_per_atom": -2.888, "static_dielectric_constant": 6.758, "refractive_index": 1.62, "tauc_gap_ev": 4.706, "bulk_modulus_gpa": 36.318, "shear_modulus_gpa": 19.029, "electronic_dielectric_constant": 2.564, "hse06_gap_between_levels_at_gamma_ev": 4.541, "failures": [], "structure_from_the_learned_potential": {"cubic_cell_side_angstrom": 11.076, "positions_angstrom": {"Na": [[7.807, 5.512, 0.2], [4.077, 7.291, 6.663], [6.433, 4.054, 2.643], [5.555, 1.601, 8.837], [1.757, 10.94, 2.341], [1.765, 7.746, 2.798], [8.988, 8.077, 9.652], [8.447, 0.65, 4.845], [3.514, 8.077, 0.16], [0.893, 6.054, 5.151], [8.909, 7.646, 2.976], [0.65, 6.282, 0.122]], "O": [[2.829, 2.498, 10.533], [8.369, 7.466, 5.377], [10.37, 10.292, 5.35], [5.463, 9.688, 0.145], [10.296, 0.01, 2.499], [4.298, 4.441, 0.408], [0.833, 2.103, 2.498], [9.994, 9.839, 0.072], [6.967, 9.153, 3.945], [4.722, 8.638, 9.085], [9.118, 3.882, 8.359], [1.684, 9.652, 4.41], [5.108, 4.378, 6.173], [3.565, 2.345, 6.721], [5.429, 10.816, 2.482], [5.769, 7.013, 4.829], [9.708, 5.24, 5.446], [3.14, 6.865, 4.468], [6.575, 8.85, 6.618], [7.415, 3.806, 4.652], [7.921, 1.67, 9.527], [6.803, 7.468, 10.538], [8.578, 5.41, 2.701], [4.579, 9.66, 4.74], [2.994, 9.578, 7.108], [7.877, 0.014, 1.211], [7.146, 9.638, 9.056], [0.157, 4.526, 3.344], [1.824, 3.094, 4.777], [7.317, 5.485, 6.675], [6.915, 2.854, 7.092], [0.168, 10.291, 8.171], [3.606, 0.385, 9.322], [9.408, 2.443, 3.367], [0.246, 8.077, 9.531], [0.352, 5.064, 8.17], [2.399, 4.973, 9.766], [2.266, 6.998, 8.06], [4.798, 8.17, 2.691], [3.52, 0.294, 0.86], [3.363, 0.902, 4.535], [2.393, 9.374, 9.415], [9.364, 6.521, 7.769], [9.933, 1.679, 6.941], [0.557, 8.217, 6.34], [1.231, 0.408, 10.757], [5.793, 1.297, 0.222], [4.743, 5.558, 2.74], [1.598, 0.772, 6.228], [2.724, 4.739, 7.125], [9.77, 1.557, 0.777], [2.681, 3.93, 2.446], [10.858, 7.976, 3.816], [4.471, 3.706, 8.808], [7.495, 3.349, 0.859], [1.468, 9.01, 0.974], [7.695, 0.252, 7.047], [2.606, 6.333, 1.286], [5.156, 10.711, 7.711], [9.781, 5.721, 10.244]], "Si": [[6.733, 4.101, 6.072], [9.897, 5.262, 8.749], [4.523, 6.871, 3.724], [0.209, 8.976, 4.942], [6.111, 8.763, 10.006], [5.142, 0.004, 0.893], [6.903, 8.122, 5.24], [8.741, 6.172, 6.324], [3.513, 5.126, 1.704], [10.35, 1.672, 2.345], [4.025, 3.802, 7.212], [6.7, 10.206, 7.569], [3.81, 9.973, 8.552], [3.535, 3.884, 10.171], [2.742, 0.884, 10.605], [1.358, 3.484, 3.247], [9.451, 10.944, 1.057], [5.444, 9.502, 3.382], [1.879, 5.477, 8.303], [2.566, 1.888, 5.531]], "Ti": [[7.638, 1.777, 0.268], [9.268, 4.355, 3.826], [3.031, 10.328, 5.384], [0.781, 9.635, 10.627], [8.443, 2.23, 7.912], [1.192, 8.563, 8.097], [10.96, 0.237, 6.786]]}}, "structure_relaxed_by_dft": {"cubic_cell_side_angstrom": 11.072, "positions_angstrom": {"Na": [[7.774, 5.525, 0.218], [4.123, 7.339, 6.685], [6.472, 4.04, 2.686], [5.573, 1.596, 8.848], [1.753, 10.924, 2.315], [1.787, 7.747, 2.799], [8.976, 8.073, 9.665], [8.435, 0.671, 4.846], [3.506, 8.077, 0.132], [0.903, 6.055, 5.141], [8.88, 7.621, 2.988], [0.646, 6.324, 0.16]], "O": [[2.78, 2.518, 10.524], [8.381, 7.474, 5.398], [10.351, 10.289, 5.313], [5.439, 9.697, 0.119], [10.285, 11.059, 2.501], [4.313, 4.421, 0.417], [0.827, 2.082, 2.504], [9.984, 9.808, 0.072], [6.969, 9.137, 3.937], [4.713, 8.65, 9.054], [9.133, 3.893, 8.367], [1.668, 9.653, 4.353], [5.109, 4.376, 6.186], [3.568, 2.328, 6.701], [5.421, 10.797, 2.473], [5.782, 6.997, 4.834], [9.721, 5.243, 5.471], [3.139, 6.864, 4.494], [6.566, 8.857, 6.613], [7.44, 3.781, 4.705], [7.965, 1.634, 9.523], [6.791, 7.469, 10.514], [8.544, 5.387, 2.755], [4.571, 9.657, 4.739], [2.977, 9.599, 7.09], [7.858, 11.06, 1.199], [7.139, 9.652, 9.045], [0.138, 4.508, 3.342], [1.831, 3.096, 4.766], [7.322, 5.492, 6.698], [6.912, 2.862, 7.151], [0.165, 10.305, 8.139], [3.583, 0.401, 9.306], [9.39, 2.414, 3.381], [0.25, 8.076, 9.506], [0.356, 5.093, 8.209], [2.43, 5.015, 9.765], [2.279, 7.013, 8.02], [4.798, 8.145, 2.698], [3.521, 0.322, 0.853], [3.359, 0.889, 4.505], [2.383, 9.375, 9.395], [9.362, 6.537, 7.795], [9.938, 1.708, 6.898], [0.558, 8.227, 6.308], [1.221, 0.391, 10.764], [5.805, 1.305, 0.212], [4.747, 5.524, 2.772], [1.585, 0.761, 6.185], [2.703, 4.713, 7.133], [9.758, 1.536, 0.784], [2.662, 3.925, 2.423], [10.848, 7.954, 3.786], [4.462, 3.68, 8.807], [7.514, 3.343, 0.864], [1.481, 8.983, 0.962], [7.707, 0.258, 7.028], [2.641, 6.345, 1.296], [5.151, 10.727, 7.692], [9.766, 5.735, 10.281]], "Si": [[6.736, 4.1, 6.112], [9.895, 5.279, 8.78], [4.523, 6.849, 3.742], [0.199, 8.974, 4.902], [6.099, 8.771, 9.984], [5.141, 0.012, 0.886], [6.908, 8.116, 5.244], [8.749, 6.178, 6.345], [3.527, 5.116, 1.71], [10.339, 1.651, 2.355], [4.015, 3.786, 7.21], [6.699, 10.216, 7.554], [3.803, 9.992, 8.532], [3.533, 3.89, 10.171], [2.725, 0.902, 10.599], [1.351, 3.474, 3.238], [9.437, 10.914, 1.06], [5.441, 9.486, 3.38], [1.889, 5.497, 8.303], [2.567, 1.88, 5.509]], "Ti": [[7.651, 1.772, 0.265], [9.271, 4.334, 3.864], [3.006, 10.318, 5.355], [0.78, 9.612, 10.617], [8.468, 2.238, 7.917], [1.196, 8.573, 8.063], [10.935, 0.241, 6.748]]}}, "run_times": ["melt and quench on the learned potential PET-MAD-S 1.6 (with VASP's single points, to correct its pressure), 6 runs (96 to 99 atoms): 7,963 to 9,892 s each on 4 vCPUs (AMD EPYC).", "r²SCAN+rVV10 relaxation in VASP, 6 runs (96 to 99 atoms): 1,122 to 2,934 s each on 16 vCPUs (AMD EPYC).", "r²SCAN response to a field in VASP, 4 runs (99 atoms): 1,864 to 2,455 s each on 16 vCPUs (AMD EPYC).", "r²SCAN response to a field in VASP (again, by damped steps, as the Born charges had missed their sum rule), 3 runs (99 atoms): 1,581 to 2,019 s each on 16 vCPUs (AMD EPYC).", "r²SCAN+rVV10 force constants in VASP, 4 runs (99 atoms): 866 to 1,626 s each on 16 vCPUs (AMD EPYC).", "r²SCAN+rVV10 elastic constants in VASP, 6 runs (96 to 99 atoms): 1,762 to 2,289 s each on 16 vCPUs (AMD EPYC, Intel Xeon).", "HSE06 levels in VASP, 4 runs (99 atoms): 174 to 278 s each on 16 vCPUs (AMD EPYC).", "r²SCAN optical spectrum in VASP, 4 runs (99 atoms): 449 to 960 s each on 16 vCPUs (AMD EPYC, Intel Xeon)."]}